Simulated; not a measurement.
{"subject": "A step of wet etching: the In–P bond of In(OH)₂(H₂O)–PH₂, attacked in water by HF, with 1 further water molecule", "context": "The cluster is a free molecule that stands for one site of InP, with no lattice to hold it. A metal starts with at most four neighbours here, fewer than it has in many solids, and so may react far more easily than its film. Its levels include its uptake of water, which is taken to be fast, so they aren't like for like with a nonmetal's. It can take up only the case's own few waters, which it shares with any second metal, so it may still have too few. The etchant is met in dilute HF. Clusters and etchants are crossed systematically, so this needn't be a workable etch, and one step's rate isn't a film's etch rate.", "cluster_smiles": "[OH][In:1]([OH])(<-[OH2])[PH2:2]", "etchant_smiles": "[FH:3]", "numbered_atoms": "1 is the centre, 2 leaves it, and 3 or an atom like it attacks. Protons on N, O, S and halogens are free to move, so the names are of the starting forms.", "total_charge": 0, "method": {"search": "A learned potential (OrbMol-v2), with a correction for the solvent that we fitted to DFT, searched at random for the complexes, intermediates and saddles, with protons passing directly or by way of the other molecules. It kept only paths on which the named etchant breaks the named bond, though a water may bind the centre too, and which leave the cluster's other bonds whole. So an attack by another of the molecules, on another bond or on a capping group may be faster. Most of that search ran on a quicker network that we taught to copy the potential, which then refined the lowest. A second search tried more of the waters on each metal, and other ways of sharing them and their protons, at the minima and saddles of the likelier paths, and a third did so again at those that then seemed to decide the barrier. DFT converged those that seemed clearly lower, and ωB97M-V chose among them. B3LYP-D4 binds each of a metal's ligands about 10 kJ/mol more weakly than ωB97M-V. That, and its liking for H₃O⁺, were then allowed for in choosing those forms, the paths and the side wells. All structures are closed shells, so no path by way of radicals, or of the solid's own electrons and holes, was searched.", "structures_and_vibrations": "B3LYP-D4 in PySCF, in a C-PCM continuum of water with SMD's radii (but at least 2 Å for metals), then converged the lowest candidates, followed each saddle downhill to both its ends by relaxations in short steps, and gave the vibrations, by differences of its forces. Its basis is def2-SVP on H to F, and def2-TZVP on heavier atoms without the main groups' f functions, with diffuse functions on N, chalcogens and halogens. Every structure, vibration and energy here is from DFT or beyond. ", "energies": "Final energies are single points by PySCF, in the def2-TZVPD basis with density fitting, in SMD's continuum of water at 25 °C, with SMD18's radii for Br and I and at least 2 Å for each metal. Elements past Kr have def2's scalar-relativistic core potentials, and there is no other relativity, no spin–orbit coupling and no counterpoise correction. The second continuum is C-PCM, with 1.2 times the van der Waals radii (1.32 Å for H, and at least 2.4 Å for metals) and no surface tensions. The values in a vacuum are on the same structures. There most ions with two or more negative charges don't bind their last electrons, which only the basis holds in. CCSD(T) is a composite estimate of its basis limit in a vacuum, with ωB97M-V's solvation energy added: Hartree–Fock in quadruple zeta, MP2's correlation extrapolated from triple and quadruple zeta (both by PySCF), and Psi4's DLPNO-CCSD(T) less its local MP2 in triple zeta, with its normal cut-offs, but for a tight one on pairs and looser ones on triples. The bases are jun-cc-pV(n+d)Z for H, B to F and Al to Cl, cc-pwCVnZ for the d block, and aug-cc-pwCVnZ less its highest diffuse shell for the heavier p block, with core potentials from Cu on. The d block's outer cores and the heavier p block's d shells are correlated, and other cores are frozen. On 14 small reactions of ours, the local approximation was 0.014 eV (0.6% of their mean size) from canonical CCSD(T) on average, and at most 0.04 eV (3%), and bound every complex a little too weakly.", "charges_and_bond_orders": "Charges, Wiberg's bond orders (both in intrinsic atomic orbitals) and frontier levels are ωB97M-V's in SMD. Atoms are numbered by their lines in that point's own structure, and angles are in degrees.", "free_energies": "A free energy adds to each method's energy the zero-point and thermal terms of a rigid rotor and harmonic oscillator, with Grimme's free-rotor entropy for soft modes, at 1 mol/L. Each state is the lowest arrangement that was found for it, with no symmetry number or entropy of conformers, so values are for one bond. Changes of conformer and of hydrogen bonds, the moves of protons away from an intermediate's centre or within the reactants' and products' complexes, and a metal's uptake of water are all taken to be fast.", "barriers_and_rates": "The barrier is the largest rise in free energy along the path, from the separate reactants, their complex, or any intermediate that is reached before that rise's top. B3LYP-D4, with estimated thermal terms, judges which minima off the path are so reached. But where such a minimum seemed deep enough to raise the barrier, and its way in lay within about 30 kJ/mol of that top, ωB97M-V at 25 °C settles it for all methods. Every method's barrier is along the path that is lowest by ωB97M-V, which needn't be its own lowest. Rates are Eyring's, with no tunnelling or recrossing. The continuum is that of pure water at 25 °C at every temperature, which is a rough stand-in for a hot or concentrated bath, and its own entropy is counted in the energy. Bringing molecules together costs a gas's entropy here, so a barrier from the separate reactants probably grows too fast with temperature, by roughly 15 kJ/mol in 100 K, and these rates give no reliable activation energy."}, "known_errors": "These calculations missed their check against measurements, in every method. On 31 measured rates of molecules in water, ωB97M-V's barriers are 13 kJ/mol (17%) off on average, which is over a hundredfold in rate. It orders 49 of 53 clearly different pairs of molecules' rates rightly, but its differences are about as far off as the measured ones are large. Against 19 etch rates of Si, Ge and their compounds, each taken as one site's barrier, it's 27 kJ/mol (30%) off, and orders only 16 of 21 clear pairs rightly, so it doesn't predict selectivities. Its 22 activation energies are 30 kJ/mol (51%) too low on average. No molecule tested an oxidation, fluoride's attack on Si, or any bond of Si or Ge but Si–O, and nothing tested HfO₂, ZrO₂, a low-k film or any III–V compound but AlN. For metals, ωB97M-V's barriers are 15 kJ/mol (29%) too low on average for eight exchanges on dissolved Al and Ga. Against nine etch rates of metals' oxides they are 44 (54%) too low, and order only 8 of 14 clear pairs rightly. In our own tests, three new searches in place of the one, with an earlier and less thorough way of following them up, moved 102 barriers by 4 kJ/mol (6%) on average, 13 of them by over 10, and by at most 26. Converging and vibrating the structures again in a triple-zeta basis on every atom moved 21 smaller cases' barriers by 1.2 kJ/mol (1.4%) on average, and by at most 4. The forces leave out the grid's response. Adding it, on a finer grid, moved 34 structures' free energies by 0.3 kJ/mol on average (0.4% of a typical barrier), and by at most 3.", "separate_reactants": {"about": "The zero of every level is the cluster alone at 1 mol/L, and the etchant together with its waters at 1 mol/L, each in the continuum. Its metal has taken up no more water there, so the other levels include any that it then binds.", "cluster": {"centre": "In2", "centre's_charge": 1.38, "centre's_neighbours": [{"atoms": "In2–P5", "group": "PH₂, which leaves", "length_ang": 2.504, "bond_order": 0.9, "charge": -0.27}, {"atoms": "In2–O1", "group": "OH", "length_ang": 2.073, "bond_order": 0.56, "charge": -1.01, "hydrogen_bonds_accepted": 0, "angle_from_the_leaving_atom": 126}, {"atoms": "In2–O3", "group": "OH", "length_ang": 2.071, "bond_order": 0.56, "charge": -1.01, "hydrogen_bonds_accepted": 0, "angle_from_the_leaving_atom": 129}, {"atoms": "In2–O4", "group": "OH₂", "length_ang": 2.327, "bond_order": 0.24, "charge": -0.73, "hydrogen_bonds_accepted": 0, "angle_from_the_leaving_atom": 102}], "highest_filled_eV": -9.118, "lowest_empty_eV": 0.24}, "etchant_with_its_waters": {"molecules": "HF + H₂O", "highest_filled_eV": -12.33}}, "mechanism": "binding first: the metal takes a new group, beside its waters or in place of one, and the bond breaks afterwards", "lowest_path_found": [{"point": "the reactants' complex", "molecules": "InH₉PO₄⁺ + F⁻", "free_energy_at_25_C_kJ_per_mol": {"ωB97M-V": -14.0, "PBE0-D3(BJ)": -13.1, "r²SCAN-D4": -21.7, "LC-ωPBE-D3(BJ)": -12.9, "CCSD(T)": -3.8, "ωB97M-V in C-PCM": -18.9}, "energy_without_thermal_terms_by_ωB97M-V_kJ_per_mol": -67.9, "centre": "In2", "centre's_charge": 1.37, "centre's_neighbours": [{"atoms": "In2–P5", "group": "PH₂, which leaves", "length_ang": 2.498, "bond_order": 0.92, "charge": -0.26}, {"atoms": "In2–O1", "group": "OH₂", "length_ang": 2.341, "bond_order": 0.26, "charge": -0.77, "hydrogen_bonds_accepted": 0, "angle_from_the_leaving_atom": 101}, {"atoms": "In2–O3", "group": "OH₂", "length_ang": 2.401, "bond_order": 0.21, "charge": -0.73, "hydrogen_bonds_accepted": 0, "angle_from_the_leaving_atom": 95}, {"atoms": "In2–O4", "group": "OH", "length_ang": 2.061, "bond_order": 0.58, "charge": -1.0, "hydrogen_bonds_accepted": 0, "angle_from_the_leaving_atom": 142}, {"atoms": "In2–O7", "group": "OH₂", "length_ang": 2.24, "bond_order": 0.31, "charge": -0.77, "hydrogen_bonds_accepted": 0, "angle_from_the_leaving_atom": 114}]}, {"point": "saddle 1", "what": "Between the two ends of its descents, H14 moves from F6 to P5.", "unstable_mode_per_cm": "742i", "that_mode_mostly_changes": ["F6–H14", "P5–H14"], "free_energy_at_25_C_kJ_per_mol": {"ωB97M-V": 66.2, "PBE0-D3(BJ)": 60.6, "r²SCAN-D4": 49.5, "LC-ωPBE-D3(BJ)": 52.5, "CCSD(T)": 74.0, "ωB97M-V in C-PCM": 65.3}, "energy_without_thermal_terms_by_ωB97M-V_kJ_per_mol": 26.2, "centre": "In2", "centre's_charge": 1.45, "centre's_neighbours": [{"atoms": "In2–P5", "group": "PH₃, which leaves", "length_ang": 2.542, "bond_order": 0.68, "charge": -0.0}, {"atoms": "In2–O1", "group": "OH", "length_ang": 2.066, "bond_order": 0.57, "charge": -1.01, "hydrogen_bonds_accepted": 0, "angle_from_the_leaving_atom": 122}, {"atoms": "In2–O3", "group": "OH", "length_ang": 2.064, "bond_order": 0.58, "charge": -1.01, "hydrogen_bonds_accepted": 0, "angle_from_the_leaving_atom": 122}, {"atoms": "In2–O4", "group": "OH₂", "length_ang": 2.383, "bond_order": 0.23, "charge": -0.76, "hydrogen_bonds_accepted": 0, "angle_from_the_leaving_atom": 87}, {"atoms": "In2–O7", "group": "OH₂", "length_ang": 2.358, "bond_order": 0.23, "charge": -0.72, "hydrogen_bonds_accepted": 0, "angle_from_the_leaving_atom": 99}], "other_changing_bonds": [{"atoms": "P5–H14", "length_ang": 1.573, "bond_order": 0.68}, {"atoms": "F6–H14", "length_ang": 1.316, "bond_order": 0.26}]}, {"point": "intermediate 1", "what": "an intermediate with the bond whole, and no new group other than water on the metal", "molecules": "InH₉PO₄⁺ + F⁻", "free_energy_at_25_C_kJ_per_mol": {"ωB97M-V": 29.9, "PBE0-D3(BJ)": 32.2, "r²SCAN-D4": 19.1, "LC-ωPBE-D3(BJ)": 18.4, "CCSD(T)": 36.0, "ωB97M-V in C-PCM": 27.7}, "energy_without_thermal_terms_by_ωB97M-V_kJ_per_mol": -20.1, "centre": "In2", "centre's_charge": 1.52, "centre's_neighbours": [{"atoms": "In2–P5", "group": "PH₃, which leaves", "length_ang": 2.714, "bond_order": 0.48, "charge": 0.21}, {"atoms": "In2–O1", "group": "OH", "length_ang": 2.06, "bond_order": 0.59, "charge": -1.0, "hydrogen_bonds_accepted": 0, "angle_from_the_leaving_atom": 92}, {"atoms": "In2–O3", "group": "OH", "length_ang": 2.058, "bond_order": 0.59, "charge": -1.0, "hydrogen_bonds_accepted": 0, "angle_from_the_leaving_atom": 98}, {"atoms": "In2–O4", "group": "OH₂", "length_ang": 2.217, "bond_order": 0.32, "charge": -0.77, "hydrogen_bonds_accepted": 0, "angle_from_the_leaving_atom": 89}, {"atoms": "In2–O7", "group": "OH₂", "length_ang": 2.294, "bond_order": 0.28, "charge": -0.76, "hydrogen_bonds_accepted": 0, "angle_from_the_leaving_atom": 171}], "imaginary_modes_counted_as_real_per_cm": ["50i"]}, {"point": "saddle 2", "what": "Between the two ends of its descents, In2–F6 forms.", "unstable_mode_per_cm": "91i", "that_mode_mostly_changes": ["In2–F6"], "free_energy_at_25_C_kJ_per_mol": {"ωB97M-V": 57.7, "PBE0-D3(BJ)": 60.2, "r²SCAN-D4": 48.7, "LC-ωPBE-D3(BJ)": 46.5, "CCSD(T)": 64.1, "ωB97M-V in C-PCM": 59.7}, "energy_without_thermal_terms_by_ωB97M-V_kJ_per_mol": 3.4, "centre": "In2", "centre's_charge": 1.51, "centre's_neighbours": [{"atoms": "In2–P5", "group": "PH₃, which leaves", "length_ang": 2.568, "bond_order": 0.6, "charge": 0.26}, {"atoms": "In2–O1", "group": "OH", "length_ang": 2.056, "bond_order": 0.61, "charge": -0.99, "hydrogen_bonds_accepted": 0, "angle_from_the_leaving_atom": 107}, {"atoms": "In2–O3", "group": "OH", "length_ang": 2.038, "bond_order": 0.64, "charge": -1.0, "hydrogen_bonds_accepted": 0, "angle_from_the_leaving_atom": 121}, {"atoms": "In2–O4", "group": "OH₂", "length_ang": 2.24, "bond_order": 0.29, "charge": -0.75, "hydrogen_bonds_accepted": 0, "angle_from_the_leaving_atom": 106}, {"atoms": "In2–F6", "group": "F", "length_ang": 2.689, "bond_order": 0.1, "charge": -0.72, "hydrogen_bonds_accepted": 2, "angle_from_the_leaving_atom": 66}]}, {"point": "intermediate 2", "what": "an intermediate with the bond whole, and a new group other than water on the metal", "molecules": "InH₉PO₄F", "free_energy_at_25_C_kJ_per_mol": {"ωB97M-V": 6.0, "PBE0-D3(BJ)": 22.2, "r²SCAN-D4": 1.5, "LC-ωPBE-D3(BJ)": 1.7, "CCSD(T)": 11.7, "ωB97M-V in C-PCM": -1.6}, "energy_without_thermal_terms_by_ωB97M-V_kJ_per_mol": -33.3, "centre": "In2", "centre's_charge": 1.5, "centre's_neighbours": [{"atoms": "In2–P5", "group": "PH₃, which leaves", "length_ang": 2.771, "bond_order": 0.41, "charge": 0.18}, {"atoms": "In2–O1", "group": "OH", "length_ang": 2.083, "bond_order": 0.53, "charge": -1.02, "hydrogen_bonds_accepted": 0, "angle_from_the_leaving_atom": 92}, {"atoms": "In2–O3", "group": "OH", "length_ang": 2.082, "bond_order": 0.54, "charge": -1.02, "hydrogen_bonds_accepted": 0, "angle_from_the_leaving_atom": 94}, {"atoms": "In2–O4", "group": "OH₂", "length_ang": 2.378, "bond_order": 0.21, "charge": -0.73, "hydrogen_bonds_accepted": 0, "angle_from_the_leaving_atom": 91}, {"atoms": "In2–F6", "group": "F", "length_ang": 2.097, "bond_order": 0.4, "charge": -0.74, "hydrogen_bonds_accepted": 0, "angle_from_the_leaving_atom": 93}, {"atoms": "In2–O7", "group": "OH₂", "length_ang": 2.352, "bond_order": 0.22, "charge": -0.72, "hydrogen_bonds_accepted": 0, "angle_from_the_leaving_atom": 176}], "imaginary_modes_counted_as_real_per_cm": ["21i"]}, {"point": "saddle 3", "what": "Between the two ends of its descents, In2–P5 breaks.", "unstable_mode_per_cm": "42i", "that_mode_mostly_changes": ["In2–P5"], "free_energy_at_25_C_kJ_per_mol": {"ωB97M-V": 7.6, "PBE0-D3(BJ)": 27.3, "r²SCAN-D4": 9.1, "LC-ωPBE-D3(BJ)": 8.4, "CCSD(T)": 11.7, "ωB97M-V in C-PCM": 1.4}, "energy_without_thermal_terms_by_ωB97M-V_kJ_per_mol": -29.0, "centre": "In2", "centre's_charge": 1.59, "centre's_neighbours": [{"atoms": "In2–P5", "group": "PH₃, which leaves", "length_ang": 3.595, "bond_order": 0.12, "charge": 0.08}, {"atoms": "In2–O1", "group": "OH₂", "length_ang": 2.332, "bond_order": 0.24, "charge": -0.72, "hydrogen_bonds_accepted": 0, "angle_from_the_leaving_atom": 85}, {"atoms": "In2–O3", "group": "OH", "length_ang": 2.047, "bond_order": 0.59, "charge": -1.0, "hydrogen_bonds_accepted": 0, "angle_from_the_leaving_atom": 76}, {"atoms": "In2–O4", "group": "OH", "length_ang": 2.048, "bond_order": 0.58, "charge": -1.0, "hydrogen_bonds_accepted": 0, "angle_from_the_leaving_atom": 70}, {"atoms": "In2–F6", "group": "F", "length_ang": 2.054, "bond_order": 0.44, "charge": -0.73, "hydrogen_bonds_accepted": 0, "angle_from_the_leaving_atom": 178}, {"atoms": "In2–O7", "group": "OH₂", "length_ang": 2.324, "bond_order": 0.24, "charge": -0.72, "hydrogen_bonds_accepted": 0, "angle_from_the_leaving_atom": 90}], "other_imaginary_modes_counted_as_real_per_cm": ["67i", "13i"]}, {"point": "the products' complex", "molecules": "InH₆O₄F + H₃P", "free_energy_at_25_C_kJ_per_mol": {"ωB97M-V": 6.1, "PBE0-D3(BJ)": 22.2, "r²SCAN-D4": 6.4, "LC-ωPBE-D3(BJ)": 4.3, "CCSD(T)": 7.2, "ωB97M-V in C-PCM": 3.6}, "energy_without_thermal_terms_by_ωB97M-V_kJ_per_mol": -32.7, "centre": "In2", "centre's_charge": 1.64, "centre's_neighbours": [{"atoms": "In2–P5", "group": "PH₃, which leaves", "length_ang": 4.312, "bond_order": 0.03, "charge": 0.07}, {"atoms": "In2–O1", "group": "OH", "length_ang": 2.051, "bond_order": 0.59, "charge": -1.0, "hydrogen_bonds_accepted": 0}, {"atoms": "In2–O3", "group": "OH", "length_ang": 2.051, "bond_order": 0.59, "charge": -1.0, "hydrogen_bonds_accepted": 0}, {"atoms": "In2–O4", "group": "OH₂", "length_ang": 2.324, "bond_order": 0.24, "charge": -0.72, "hydrogen_bonds_accepted": 0}, {"atoms": "In2–F6", "group": "F", "length_ang": 2.051, "bond_order": 0.44, "charge": -0.72, "hydrogen_bonds_accepted": 0}, {"atoms": "In2–O7", "group": "OH₂", "length_ang": 2.3, "bond_order": 0.26, "charge": -0.72, "hydrogen_bonds_accepted": 0}]}], "barrier": {"at_25_C_kJ_per_mol": {"ωB97M-V": 95.7, "PBE0-D3(BJ)": 92.5, "r²SCAN-D4": 86.2, "LC-ωPBE-D3(BJ)": 78.3, "CCSD(T)": 97.4, "ωB97M-V in C-PCM": 100.5}, "range_over_the_methods_kJ_per_mol": 22.2, "that_range_as_percent_of_ωB97M-V's_barrier": 23, "by_ωB97M-V_it_runs": "from intermediate 3, a side well that is reached more easily than that top, to saddle 1", "its_parts_by_ωB97M-V_kJ_per_mol": {"energy_in_a_vacuum": 190.2, "the_continuum": -75.3, "zero_point_energy": -19.2, "thermal_enthalpy": 1.2, "minus_T_times_entropy": -1.2}, "the_same_rise_by_the_structures'_B3LYP-D4_kJ_per_mol": 94.7}, "rates": [{"celsius": 25, "barrier_by_ωB97M-V_kJ_per_mol": 95.7, "log10_of_the_rate_per_second_with_1_mol_per_L_of_etchant": {"ωB97M-V": -4.0, "PBE0-D3(BJ)": -3.4, "r²SCAN-D4": -2.3, "LC-ωPBE-D3(BJ)": -0.9, "CCSD(T)": -4.3, "ωB97M-V in C-PCM": -4.8}}, {"celsius": 80, "barrier_by_ωB97M-V_kJ_per_mol": 95.5, "log10_of_the_rate_per_second_with_1_mol_per_L_of_etchant": {"ωB97M-V": -1.3, "PBE0-D3(BJ)": -0.9, "r²SCAN-D4": 0.1, "LC-ωPBE-D3(BJ)": 1.3, "CCSD(T)": -1.5, "ωB97M-V in C-PCM": -2.0}}], "another_path": {"mechanism": "binding first: the metal takes a new group, beside its waters or in place of one, and the bond breaks afterwards", "points": ["the reactants' complex", {"point": "saddle 4", "what": "Between the two ends of its descents, In2–F6 forms.", "unstable_mode_per_cm": "106i", "that_mode_mostly_changes": ["In2–F6"], "free_energy_at_25_C_kJ_per_mol": {"ωB97M-V": 9.8, "PBE0-D3(BJ)": 10.2, "r²SCAN-D4": 0.9, "LC-ωPBE-D3(BJ)": 13.6, "CCSD(T)": 20.8, "ωB97M-V in C-PCM": 6.2}, "energy_without_thermal_terms_by_ωB97M-V_kJ_per_mol": -49.6, "centre": "In2", "centre's_charge": 1.39, "centre's_neighbours": [{"atoms": "In2–P5", "group": "PH₂, which leaves", "length_ang": 2.492, "bond_order": 0.94, "charge": -0.24}, {"atoms": "In2–O1", "group": "OH₂", "length_ang": 2.238, "bond_order": 0.3, "charge": -0.74, "hydrogen_bonds_accepted": 0, "angle_from_the_leaving_atom": 118}, {"atoms": "In2–O3", "group": "OH", "length_ang": 2.076, "bond_order": 0.56, "charge": -1.01, "hydrogen_bonds_accepted": 0, "angle_from_the_leaving_atom": 128}, {"atoms": "In2–O4", "group": "OH₂", "length_ang": 2.257, "bond_order": 0.28, "charge": -0.75, "hydrogen_bonds_accepted": 0, "angle_from_the_leaving_atom": 121}, {"atoms": "In2–F6", "group": "F", "length_ang": 2.608, "bond_order": 0.14, "charge": -0.71, "hydrogen_bonds_accepted": 2, "angle_from_the_leaving_atom": 84}]}, {"point": "intermediate 3", "what": "an intermediate with the bond whole, and a new group other than water on the metal", "molecules": "InH₅PO₂F + 2 H₂O", "free_energy_at_25_C_kJ_per_mol": {"ωB97M-V": -29.6, "PBE0-D3(BJ)": -31.9, "r²SCAN-D4": -36.7, "LC-ωPBE-D3(BJ)": -25.8, "CCSD(T)": -23.4, "ωB97M-V in C-PCM": -35.2}, "energy_without_thermal_terms_by_ωB97M-V_kJ_per_mol": -88.7, "centre": "In2", "centre's_charge": 1.41, "centre's_neighbours": [{"atoms": "In2–P5", "group": "PH₂, which leaves", "length_ang": 2.493, "bond_order": 0.95, "charge": -0.23}, {"atoms": "In2–O1", "group": "OH", "length_ang": 2.078, "bond_order": 0.53, "charge": -0.95, "hydrogen_bonds_accepted": 1, "angle_from_the_leaving_atom": 135}, {"atoms": "In2–O3", "group": "OH₂", "length_ang": 2.244, "bond_order": 0.31, "charge": -0.76, "hydrogen_bonds_accepted": 0, "angle_from_the_leaving_atom": 113}, {"atoms": "In2–F6", "group": "F", "length_ang": 2.093, "bond_order": 0.4, "charge": -0.69, "hydrogen_bonds_accepted": 1, "angle_from_the_leaving_atom": 115}]}, {"point": "saddle 5", "what": "Between the two ends of its descents, H8 moves from O1 to O4, H10 moves from O7 to P5 and H14 moves from O4 to O7.", "unstable_mode_per_cm": "1136i", "that_mode_mostly_changes": ["O7–H10", "P5–H10"], "free_energy_at_25_C_kJ_per_mol": {"ωB97M-V": 67.3, "PBE0-D3(BJ)": 51.4, "r²SCAN-D4": 45.4, "LC-ωPBE-D3(BJ)": 50.5, "CCSD(T)": 74.2, "ωB97M-V in C-PCM": 61.2}, "energy_without_thermal_terms_by_ωB97M-V_kJ_per_mol": 24.7, "centre": "In2", "centre's_charge": 1.48, "centre's_neighbours": [{"atoms": "In2–P5", "group": "PH₃, which leaves", "length_ang": 2.529, "bond_order": 0.72, "charge": -0.05}, {"atoms": "In2–O1", "group": "OH", "length_ang": 2.087, "bond_order": 0.51, "charge": -0.95, "hydrogen_bonds_accepted": 1, "angle_from_the_leaving_atom": 109}, {"atoms": "In2–O3", "group": "OH", "length_ang": 2.065, "bond_order": 0.58, "charge": -1.01, "hydrogen_bonds_accepted": 0, "angle_from_the_leaving_atom": 123}, {"atoms": "In2–F6", "group": "F", "length_ang": 2.067, "bond_order": 0.43, "charge": -0.73, "hydrogen_bonds_accepted": 0, "angle_from_the_leaving_atom": 109}], "other_changing_bonds": [{"atoms": "P5–H10", "length_ang": 1.65, "bond_order": 0.58}, {"atoms": "O7–H10", "length_ang": 1.296, "bond_order": 0.34}, {"atoms": "O7–H14", "length_ang": 1.022, "bond_order": 0.67}]}, "intermediate 2", "saddle 3", "the products' complex"], "barrier_at_25_C_kJ_per_mol": {"ωB97M-V": 96.9, "PBE0-D3(BJ)": 83.4, "r²SCAN-D4": 82.2, "LC-ωPBE-D3(BJ)": 76.3, "CCSD(T)": 97.6, "ωB97M-V in C-PCM": 96.4}}, "net_reaction": {"about": "That bond's reaction with the neutral reagent, between separate molecules in the continuum with no explicit water, each at 1 mol/L but for water, which is pure. Against eight measured equilibria, ωB97M-V's net reactions are 28 kJ/mol (109%) too favourable for the four in which HF replaces a borate's OH, and 6 (47%) off on average for the rest. Against the NBS tables (Wagman et al., J. Phys. Chem. Ref. Data 11, Suppl. 2, 1982), ωB97M-V in SMD hydrates a lone HF 14 kJ/mol (43%) too weakly, and a water 4 kJ/mol (16%) too strongly, which by itself makes the side with HF too high.", "smiles": "F + [OH][In]([OH])(<-[OH2])[PH2] >> P + [OH][In]([OH])(<-[OH2])[F]", "free_energy_at_25_C_kJ_per_mol": {"ωB97M-V": -19.4, "PBE0-D3(BJ)": -7.4, "r²SCAN-D4": -18.3, "LC-ωPBE-D3(BJ)": -23.5, "CCSD(T)": -17.1, "ωB97M-V in C-PCM": -15.3}, "energy_without_thermal_terms_by_ωB97M-V_kJ_per_mol": -11.1}, "other_saddles_or_held_points": {"about": "These are the structures' own B3LYP-D4 energies, with no thermal terms, above the reactants' complex. None is on the paths above.", "list": [{"between": ["the reactants' complex", "an intermediate with the bond whole, and a new group other than water on the metal"], "is_a_saddle": true, "energy_kJ_per_mol": 59.2, "changing_bonds_ang": ["In–F 3.25"]}, {"between": ["intermediate 2", "an intermediate with the bond whole, and a new group other than water on the metal"], "is_a_saddle": true, "energy_kJ_per_mol": 99.8, "changing_bonds_ang": ["P–H 1.68", "O–H 1.02", "O–H 1.26"]}]}, "starts_in_the_search": 9274, "series": ["In(OH)₂(H₂O) bound to an element of group V, in which what changes is the group that leaves", "M(OH)₂(H₂O)–PH₂, in which what changes is the element M", "In(OH)₂(H₂O)–PH₂ with each etchant"], "structures_ang": {"the separate cluster": ["O -0.096 2.036 -0.997", "In -0.152 0.070 -0.342", "O -2.199 -0.235 -0.430", "O -0.206 0.541 1.936", "P 1.709 -1.598 -0.503", "H 0.818 2.290 -1.194", "H -2.398 -1.174 -0.298", "H -0.864 1.218 2.169", "H 0.638 0.872 2.288", "H 0.824 -2.685 -0.745", "H 1.926 -1.335 -1.884"], "the reactants' complex": ["O -0.864 -1.954 0.012", "In -0.265 0.283 0.362", "O 0.466 2.534 -0.042", "O -1.934 0.929 -0.659", "P 0.730 0.153 2.649", "F 0.645 -2.469 -1.927", "O 1.177 -0.155 -1.296", "H -0.643 -2.503 0.782", "H 0.258 2.848 -0.937", "H -2.552 0.189 -0.761", "H 1.425 2.654 0.052", "H -0.213 -0.813 3.096", "H -0.022 1.261 3.128", "H -0.293 -2.297 -0.759", "H 1.014 -1.115 -1.655", "H 1.071 0.453 -2.045"], "saddle 1": ["O 0.268 1.642 -1.827", "In -0.263 0.005 -0.684", "O -0.750 -1.715 -1.715", "O 2.001 -0.696 -0.432", "P -0.347 0.116 1.855", "F 2.371 -0.678 2.160", "O -2.484 0.650 -1.143", "H 1.189 1.876 -1.640", "H -0.036 -2.361 -1.610", "H 2.616 -0.091 -0.877", "H 2.264 -0.697 0.534", "H -0.729 1.396 2.294", "H -1.361 -0.708 2.374", "H 1.113 -0.303 2.262", "H -2.711 1.522 -0.781", "H -3.142 0.040 -0.770"], "intermediate 1": ["O 1.402 1.517 -1.006", "In 0.204 -0.080 -0.498", "O -0.260 -1.838 -1.464", "O -1.064 0.322 1.275", "P 2.104 -1.067 1.171", "F -2.940 1.589 0.354", "O -1.578 0.841 -1.611", "H 0.917 2.093 -1.616", "H 0.349 -2.540 -1.188", "H -0.601 0.806 1.978", "H -1.892 0.893 0.992", "H 2.492 -0.258 2.256", "H 3.349 -1.360 0.583", "H -2.057 0.176 -2.132", "H -2.234 1.186 -0.912", "H 1.810 -2.281 1.818"], "saddle 2": ["O -2.742 -1.408 0.560", "In -1.075 -0.247 0.239", "O -1.449 1.746 0.040", "O -0.023 -0.473 2.203", "P 0.381 -1.483 -1.478", "F 1.556 0.258 0.472", "O 1.263 2.701 -0.342", "H -3.387 -0.907 1.082", "H 1.509 2.735 -1.278", "H 0.854 -0.226 1.763", "H 0.052 -1.394 2.506", "H -0.263 -2.323 -2.403", "H 1.335 -2.323 -0.885", "H -0.598 2.197 -0.141", "H 1.135 -0.620 -2.285", "H 1.455 1.765 -0.055"], "intermediate 2": ["O 0.027 -0.747 -1.971", "In -0.081 -0.550 0.100", "O 0.414 -0.143 2.081", "O 1.756 0.907 -0.297", "P -1.868 1.560 -0.073", "F -1.607 -1.944 0.450", "O 1.542 -2.249 0.195", "H -0.779 -1.188 -2.278", "H -0.338 -0.384 2.641", "H 1.840 1.603 0.375", "H 1.694 1.375 -1.145", "H -1.335 2.821 -0.411", "H -2.619 1.911 1.068", "H 2.068 -2.322 -0.618", "H -2.901 1.470 -1.029", "H 2.187 -2.120 0.910"], "saddle 3": ["O 1.574 1.357 -1.262", "In -0.044 -0.304 -1.007", "O -1.528 1.106 -1.029", "O 1.234 -1.396 0.162", "P -0.236 0.825 2.400", "F 0.130 -0.903 -2.965", "O -1.594 -1.969 -0.538", "H 2.418 1.043 -1.630", "H -1.272 -2.872 -0.701", "H 2.052 -0.894 0.299", "H -2.414 -1.890 -1.053", "H -0.389 -0.357 3.168", "H 1.131 1.019 2.730", "H -1.617 1.457 -0.129", "H -0.737 1.698 3.401", "H 1.291 2.081 -1.846"], "the products' complex": ["O 1.048 1.267 -0.717", "In -0.400 -0.132 -1.107", "O -2.088 -0.104 -2.272", "O 0.912 -0.753 -2.922", "P 0.652 0.454 3.033", "F -0.061 -1.945 -0.210", "O -1.686 0.572 0.665", "H 0.835 1.729 0.108", "H -2.456 0.005 0.841", "H 0.638 -1.583 -3.348", "H 1.851 -0.874 -2.701", "H 1.504 -0.670 2.895", "H 1.681 1.427 2.978", "H -1.854 -0.352 -3.179", "H 0.569 0.406 4.447", "H -1.145 0.553 1.490"], "saddle 4": ["O -1.489 -0.393 -0.436", "In 0.120 -0.057 1.082", "O -0.679 -1.468 2.379", "O 1.662 -1.596 0.491", "P 0.779 2.295 1.577", "F 1.553 0.301 -1.067", "O -0.375 0.230 -2.722", "H -1.817 -1.308 -0.441", "H -1.348 -1.048 2.941", "H 1.865 -1.070 -0.341", "H 1.284 -2.448 0.214", "H 0.086 2.785 0.437", "H -0.316 2.507 2.461", "H 0.461 0.326 -2.171", "H -1.192 -0.180 -1.378", "H -0.597 1.124 -3.026"], "intermediate 3": ["O 0.721 0.747 -1.785", "In -0.850 0.487 -0.450", "O 0.173 -1.188 0.636", "O 2.238 -1.340 -1.079", "P -3.311 0.151 -0.665", "F -0.277 1.884 0.999", "O 0.741 0.254 2.852", "H 0.391 0.784 -2.696", "H 1.018 -1.372 0.138", "H 1.795 -0.533 -1.468", "H 3.095 -1.031 -0.749", "H -3.492 1.419 -1.285", "H -3.175 -0.543 -1.900", "H 0.440 -0.844 1.532", "H 0.136 0.136 3.601", "H 0.357 0.991 2.318"], "saddle 5": ["O 0.861 1.630 -0.821", "In -1.167 1.284 -0.462", "O -2.150 1.646 -2.242", "O 2.520 -0.299 -0.180", "P -1.418 -0.861 0.851", "F -1.673 2.882 0.749", "O 1.248 -2.010 1.298", "H 1.898 0.455 -0.439", "H -3.031 1.242 -2.215", "H 0.031 -1.592 1.148", "H 3.263 0.121 0.279", "H -2.163 -0.559 2.008", "H -2.321 -1.678 0.144", "H 1.791 -1.363 0.723", "H 1.312 -2.882 0.872", "H 0.998 1.985 -1.713"]}, "run_times": ["search by a learned potential (OrbMol-v2) plus a model of solvation, 5 runs (5 to 16 atoms): 31 to 1,342 s each on 16 vCPUs (AMD EPYC, Intel Xeon).", "convergence of saddles, with the descents to their ends, by B3LYP-D4 in C-PCM water, in PySCF, 9 runs (16 atoms): 367 to 701 s each on 4 vCPUs (AMD EPYC, Intel Xeon).", "relaxation of the lowest candidates by B3LYP-D4 in C-PCM water, in PySCF, 14 runs (2 to 16 atoms): 12 to 448 s each on 4 vCPUs (AMD EPYC, Intel Xeon).", "vibrations by B3LYP-D4 in C-PCM water, in PySCF, 14 runs (16 atoms): 172 to 350 s each on 16 vCPUs (AMD EPYC, Intel Xeon).", "def2-TZVPD single points in PySCF, in four functionals in SMD water, and in ωB97M-V also in C-PCM and a vacuum, 21 runs (2 to 16 atoms): 11 to 387 s each on 4 vCPUs (AMD EPYC, Intel Xeon).", "vibrations by B3LYP-D4 in C-PCM water, in PySCF, 5 runs (2 to 11 atoms): 7 to 165 s each on 4 vCPUs (AMD EPYC).", "search by a learned potential (OrbMol-v2) plus a model of solvation, 4 runs (2 to 9 atoms): 11 to 243 s each on 4 vCPUs (AMD EPYC)."]}